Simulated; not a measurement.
{"formula": "Pd4AgTe", "space_group": "P2_1/m", "property": "orbital make-up of the electronic states", "method": {"name": "r²SCAN, with Löwdin's projections of the states", "program": "our DFT code", "known_error": "In our tests on 61 crystals, our DFT code and VASP agreed within 0.05 eV on a centre and 1 point on a share nine times in ten, but another choice of orbitals often changes a share by 10 to 60% of itself, and typically moves a centre by 0.1 eV, or by 0.3 for an early metal's d and 0.7 for a metal's p."}, "notes": ["Our DFT code projects the states on free atoms' orbitals, made orthogonal by Löwdin's method, and our own script averages over energy, so counts and shares are approximate.", "A shell's centre is the mean energy of the middle 80% of its filled states, over all its element's atoms, and its marks are the means around their 10% and 90% points. Its count includes its share of the bonds, so a formally empty shell has one too.", "Energies are from the Fermi level, and states are counted down to −12 eV, or −17 for Te 5s and Te 5p. A shell may have gaps between its marks, so its centre is a mean and needn't be a level. Weight in a distant band can pull a mark far out, and the centre too.", "Densities of states are of both spins, and are converged to about 5%, except beside narrow peaks and in dips. Those at the Fermi level are averaged over about 0.1 eV, so beside a steep edge they take in its tail.", "The rest of the states lies in shells that aren't named, such as most elements' outer s, or in no orbital, as between the atoms. Most metals' empty p shells aren't projected on, so their neighbours' counts and shares take in part of that weight.", "These states are calculated without spin–orbit coupling, which would split Te 5p."], "values": {"filled_shells": {"Pd 4d": {"electrons_per_atom": 9.4, "centre_eV": -2.56, "lower_mark_eV": -4.7, "upper_mark_eV": -0.9}, "Ag 4d": {"electrons_per_atom": 9.9, "centre_eV": -4.24, "lower_mark_eV": -5.2, "upper_mark_eV": -2.2}, "Te 5s": {"electrons_per_atom": 1.7, "centre_eV": -12.48, "lower_mark_eV": -13.3, "upper_mark_eV": -5.1}, "Te 5p": {"electrons_per_atom": 3.9, "centre_eV": -4.86, "lower_mark_eV": -6.5, "upper_mark_eV": -1.0}}, "states_at_the_fermi_level_per_eV_per_atom": 0.46, "mean_states_per_eV_per_atom_in_ranges_from_the_fermi_level": {"−1.5 to 0 eV": 1.24, "−0.3 to 0 eV": 0.55, "0 to 0.3 eV": 0.43, "0 to 1.5 eV": 0.34}, "shares_at_the_fermi_level_percent": {"Pd 4d": 58, "Te 5p": 20, "Ag 4d": 2, "Te 5s": 2, "the rest": 17}, "states_at_the_fermi_level_per_eV_per_atom_of_its_element": {"Pd 4d": 0.4, "Ag 4d": 0.069, "Te 5s": 0.05, "Te 5p": 0.57}}, "structure": {"cell": {"a": 4.943, "b": 4.655, "c": 8.96, "beta": 95.05}, "sites": [["Pd", "2e", 0.0226, 0.25, 0.0937], ["Pd", "2e", 0.1247, 0.25, 0.7477], ["Pd", "2e", 0.5404, 0.25, 0.2599], ["Pd", "2e", 0.5943, 0.25, 0.5717], ["Ag", "2e", 0.0677, 0.25, 0.4183], ["Te", "2e", 0.6513, 0.25, 0.8618]], "relaxed_in": "r²SCAN", "starting_structure": "a calculated one from the Alexandria database"}, "ground_state": {"method": "r²SCAN", "program": "our DFT code", "energy_above_hull_meV_per_atom": 8, "magnetic_order": "none"}, "notes_on_the_results": {"notes": ["Within 1.5 eV of the Fermi level the density of states, per eV and atom and averaged over about 0.1 eV, is highest (2.14) at −1.30 eV. Within 1.5 eV of the Fermi level it is lowest (0.22) at +1.40 eV."]}, "run_times": {"this_property": ["Our DFT code, r²SCAN single point with density of states (12 atoms, 224 k-points, 1,456-point k-mesh for the density of states): 57 s on 16 vCPUs (AMD EPYC)."]}}